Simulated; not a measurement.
{"formula": "RbBr", "space_group": "Fm-3m", "property": "the elastic constants, and the bulk, shear and Young's moduli", "method": {"name": "small strains, starting from the crystal as relaxed in PBEsol", "program": "our DFT code", "run_in": "PBEsol", "as_run": ["Our DFT code strained the relaxed crystal, in PBEsol."], "in_general": "The cell is strained slightly along each independent direction, its atoms are relaxed, and the elastic constants are read from the stresses, in the ground state's own method and magnetic order. The moduli are Hill's means for a dense polycrystal at 0 K. They say how a perfect crystal gives at first, and nothing of when it yields or breaks. Our DFT code, VASP or ABINIT gives the forces and stresses, and our own scripts fit the constants to them. Outside our DFT code they also relax the atoms, and they correct VASP's stress for its cutoff."}, "notes": ["Our DFT code strained the relaxed crystal, in PBEsol."], "caution": "Some of these results are doubtful; see the notes after them.", "values": {"bulk_modulus_in_GPa": 14, "shear_modulus_in_GPa": 7, "Young's_modulus_in_GPa": 18}, "structure": {"cell": {"a": 6.845}, "sites": [["Rb", "4a", 0, 0, 0], ["Br", "4b", 0.5, 0.5, 0.5]], "relaxed_in": "PBEsol", "starting_structure": "a measured one from the Crystallography Open Database"}, "notes_on_the_results": {"notes": ["Elastic constants in GPa (atoms relaxed under strains of about 1%): C₁₁ = 33.4, C₁₂ = 4.2, C₄₄ = 4.0.", "A polycrystal, by Hill's mean: bulk modulus 13.9 GPa, shear modulus 6.9 GPa, Young's modulus 17.9 GPa, Poisson's ratio 0.29. The crystal is so anisotropic that the mean is only a rough guide, since Reuss's and Voigt's bounds put the shear modulus between 5.6 and 8.3 GPa."]}, "run_times": {"this_calculation": ["Our DFT code, PBEsol relaxation in a fixed cell for the elastic constants, 2 runs (2 atoms, 6×6×6 k-mesh, 1 step): 1 s each on 4 vCPUs (Intel Xeon)."]}}